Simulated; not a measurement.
{"formula": "YPd2Sb", "space_group": "Fm-3m", "property": "surface energy and work function", "of": {"face": "(1 1 0)", "termination": "YPd2Sb, with YPd2Sb at 2.39 Å beneath it as cut"}, "method": {"name": "r²SCAN on a slab", "program": "dft", "known_error": "In our r²SCAN tests, work functions were 0.2 eV too low on average and up to 0.7 (37 faces of 16 crystals), and five elements' mean surface energies within 21% of measurement; compounds' are untested."}, "notes": ["The surface stress is rough: in our test on one face of a metal, it went from 0.8 to 1.9 N/m with the mesh and the thickness.", "The cut breaks 12.3 Pd–Sb (2.93 Å), 12.3 Y–Pd (2.93 Å) and 12.3 Y–Sb (3.39 Å) bonds per nm², besides 12.3 Pd–Pd (3.39 Å) contacts, for the two new faces together.", "The slab is bare and stoichiometric. A learned potential (PET-OMat) chose its cut and starting positions, from which r²SCAN relaxed it, with its middle held. A reconstruction may have been missed, and no other thickness was tried.", "The values leave out spin–orbit coupling."], "caution": "Some of these results are doubtful; see the notes after them.", "values": {"surface_energy_J_per_m2": 0.95, "work_function_eV": 3.46, "tensile_surface_stress_averaged_over_directions_N_per_m": 2.1, "outer_atoms_move_out_from_slab_middle_A": {"Y": 0.21, "Pd": -0.21, "Sb": -0.03}}, "structure": {"cell": {"a": 6.773}, "sites": [["Y", "4a", 0, 0, 0], ["Pd", "8c", 0.25, 0.25, 0.25], ["Sb", "4b", 0.5, 0.5, 0.5]], "relaxed_in": "r²SCAN", "starting_structure": "a calculated one from the Materials Cloud three-dimensional crystals database, as copied in the data set Massive Atomic Diversity", "slab": {"atoms": 28, "thickness_A": 16.8, "surface_cell": {"a": 4.79, "b": 6.77, "gamma": 90.0}}}, "ground_state": {"method": "r²SCAN", "program": "dft", "energy_above_hull_meV_per_atom": 120, "magnetic_order": "none"}, "notes_on_the_results": {"notes": ["Relaxed in a learned potential, the crystal itself gains a little by distorting, which may have lowered this surface energy by up to 0.07 J/m²."]}, "run_times": {"this_property": ["The learned potential PET-OMat, first guess at the structure, which DFT may not use (4 atoms): 12 s on 4 vCPUs (Intel Xeon).", "The learned potential PET-OMat, screening and relaxations of candidate slabs, 3 runs (at most 112 atoms): from 56 s (1 face) to 1.7 min (8 faces) on 16 vCPUs, summing to 3.8 min.", "r²SCAN relaxation in a fixed cell, 5 runs (cell with vacuum): from 19 s (16 atoms, 64 k-points, 6 steps) to 61 s (40 atoms, 32 k-points, 5 steps) on 16 vCPUs (AMD EPYC), summing to 3.1 min.", "r²SCAN single point, 7 runs: from 16 s (16 atoms, 144 k-points, cell with vacuum) to 64 s (40 atoms, 72 k-points, cell with vacuum) on 16 vCPUs (AMD EPYC), summing to 3.9 min.", "r²SCAN single point, 3 runs (4 atoms): from 28 s (2,448 k-points) to 54 s (2,688 k-points) on 4 vCPUs (AMD EPYC), summing to 1.9 min.", "Together these used 3.0 vCPU-hours.", "These runs were for 5 cuts of its faces together."]}}